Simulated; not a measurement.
{"material": "amorphous Si₀.₇La₀.₃O₁.₈₅ on monolayer WS₂", "family": "amorphous insulators on monolayer channels", "design": {"channel": "WS2", "host": "Si", "guest": "La", "share": 0.3, "nitrogen": 0}, "what": "one periodic stack of amorphous Si₀.₇La₀.₃O₁.₈₅ and monolayer WS₂, with two interfaces", "formula": "La12W12H8O78S24Si28", "method": "A stack is periodic, with one perfect trigonal prismatic sheet of 12 formula units between the two faces of a film of the insulator. The film was melted and quenched alone by the learned potential PET-MAD, with every mass set to 25 u, and four hydrogens on each face, which extra anions balance (two H₂O in an oxide). Restraints kept it within 21 Å, the anions apart, and each hydrogen on an anion near its face. That potential, with D3's dispersion, laid the sheet on the film and set the stack's height. Then r²SCAN+rVV10 relaxed its atoms for up to about eight steps at Γ, and r²SCAN at one other k-point lined up the sheet and the film's middle by the potentials at their atoms. The insulator's edges are medians over 6 cells of the glass alone, which PET-MAD quenched and r²SCAN relaxed. They are from PBE0 with 1/ε∞ of exact exchange, in one snapshot of PET-MAD's zero-point and 300 K vibrations. The sheet is cut from the 2H crystal, as r²SCAN+rVV10 relaxes that. Its edges are the free sheet's in HSE06, each moved as spin–orbit coupling moves r²SCAN's. The code is our DFT code, but for the crystal, the spin–orbit shifts and the glass's ε∞, which are VASP's.", "check_against_measurements": {"summary": "This method failed its check, against 20 barriers for holes by photoemission on MoS₂ and WS₂ of one or more layers. A change of insulator was 1.31 eV off (root mean square), where 0.5 was allowed and predicting no change gives 1.28. The values were 1.0 eV off, and the worst, one each of TiO₂ and ZnO, 2.5 eV. Three changes of channel on silica were 0.95 eV off, against 0.57. Six conduction edges by internal photoemission were from 0.4 eV too low to 1.4 eV too high. These figures are from before hydrogen was tethered to the anions in the melt. The channel's gap, which the barrier for electrons subtracts, is unchecked, as are the density, the permittivity and the bonds.", "properties": {}}, "caveats": ["The barriers rest on the dipoles of the film's faces, which the potential and the assumed amount of hydrogen set, and the standard errors leave that out. The potential feels no long-range field, and nothing keeps a film unpolarised. So a stack's barriers are for the film's middle, between faces whose own can differ by 2 eV. An insulator that is grown on a sheet may meet it quite differently, and its screening of the sheet's gap isn't included.", "A stack has a gap if r²SCAN gives it over 0.3 eV at its one k-point. The others are averaged in, and the mean is unsound if they are the majority.", "By our own rule, a cell is partly crystallised if its cations' strongest Bragg peak is over half a perfect crystal's. Glassy ones have 0.15 to 0.4 of it, and some lie between.", "The hybrid's gaps of these glasses can miss those of real films by about 2 eV either way. Silica's is 9.9 eV against a measured 8.9 (Afanas'ev and Stesmans, 2000).", "The quick quench leaves defects in some films, such as molecules of water, or silicon with under four anions."], "against_photoemission": "This very pair wasn't compared. In the check's SiO₂ on monolayer WS₂, the barrier for holes is 0.97 eV above one group's measured value. In the check's SiO₂ on multilayer WS₂, the insulator's conduction edge over the channel's valence edge is 0.59 eV above one group's measured value, and the barrier for holes is 0.85 eV above one group's measured value. This design may miss by another amount.", "this_stack": {"electron_barrier_ev": 2.652, "hole_barrier_ev": 3.157, "r2scan_gap_at_one_k_point_ev": 2.483}, "mean_of_all_stacks": {"electron_barrier_ev": 2.603, "hole_barrier_ev": 3.208, "percent_with_a_gap": 100.0}, "partly_crystallised": false, "strongest_bragg_peak_of_the_cations": 0.175, "closest_pair_across_without_hydrogen": {"atoms": "S–O", "angstrom": 3.01}, "hydrogens_on_no_anion": 0, "oxygens_with_two_or_more_hydrogens": 1, "silicons_with_under_four_anions": 0, "quench_ps": 13.8, "structure_from_learned_potential": {"lattice_angstrom": [[10.97, 0.0, 0.0], [-5.485, 9.5, 0.0], [0.0, 0.0, 26.868]], "sites_fractional": [["W", 0.1657, 0.6698, 0.0579], ["S", 0.8321, 0.3359, 0.9994], ["S", 0.8302, 0.3352, 0.1155], ["W", 0.3313, 0.002, 0.0576], ["S", 0.9986, 0.6688, 0.9995], ["S", 0.9986, 0.6708, 0.1146], ["W", 0.1649, 0.1689, 0.0579], ["S", 0.8307, 0.8355, 0.9995], ["S", 0.8313, 0.836, 0.1159], ["W", 0.3322, 0.5025, 0.0584], ["S", 0.9984, 0.1691, 0.9998], ["S", 0.9979, 0.1684, 0.116], ["W", 0.4973, 0.8352, 0.0573], ["S", 0.1649, 0.5019, 0.0012], ["S", 0.1647, 0.5027, 0.1162], ["W", 0.4976, 0.3354, 0.0576], ["S", 0.165, 0.0028, 0.9996], ["S", 0.1645, 0.0023, 0.1158], ["W", 0.6646, 0.6692, 0.0577], ["S", 0.3308, 0.336, 0.9998], ["S", 0.3314, 0.3354, 0.1162], ["W", 0.8314, 0.0021, 0.0576], ["S", 0.4973, 0.668, 0.9995], ["S", 0.4988, 0.6704, 0.1157], ["W", 0.6642, 0.169, 0.0571], ["S", 0.3307, 0.835, 0.9993], ["S", 0.3316, 0.8359, 0.1158], ["W", 0.8309, 0.5019, 0.0573], ["S", 0.4975, 0.169, 0.9993], ["S", 0.498, 0.1692, 0.1155], ["W", 0.9978, 0.8366, 0.0574], ["S", 0.6646, 0.5025, 0.9995], ["S", 0.6649, 0.5028, 0.1156], ["W", 0.9971, 0.3347, 0.0581], ["S", 0.665, 0.0021, 0.9993], ["S", 0.6639, 0.0023, 0.1151], ["O", 0.8932, 0.1774, 0.8079], ["O", 0.2738, 0.3167, 0.3162], ["O", 0.1457, 0.7427, 0.2546], ["O", 0.1755, 0.6628, 0.3418], ["O", 0.3499, 0.6803, 0.2693], ["La", 0.4168, 0.8952, 0.5131], ["Si", 0.9095, 0.3405, 0.4196], ["O", 0.4248, 0.3596, 0.6537], ["O", 0.9221, 0.3666, 0.6481], ["O", 0.7457, 0.2888, 0.43], ["O", 0.2341, 0.4439, 0.5032], ["O", 0.2581, 0.664, 0.554], ["O", 0.7628, 0.1968, 0.5701], ["La", 0.7715, 0.2331, 0.7249], ["O", 0.0794, 0.9396, 0.4546], ["Si", 0.407, 0.435, 0.3458], ["O", 0.6691, 0.5485, 0.6853], ["Si", 0.0104, 0.6212, 0.3549], ["Si", 0.3263, 0.5686, 0.5448], ["La", 0.4769, 0.8585, 0.6821], ["O", 0.4256, 0.3135, 0.5547], ["O", 0.9741, 0.4936, 0.3928], ["O", 0.6778, 0.7943, 0.4491], ["O", 0.6288, 0.7889, 0.2515], ["O", 0.1875, 0.5164, 0.8875], ["Si", 0.119, 0.7716, 0.7047], ["O", 0.1596, 0.2188, 0.8071], ["O", 0.3556, 0.498, 0.592], ["Si", 0.4405, 0.3919, 0.4314], ["O", 0.3484, 0.2491, 0.458], ["O", 0.3171, 0.1104, 0.3182], ["Si", 0.484, 0.6528, 0.2626], ["O", 0.95, 0.2402, 0.3922], ["La", 0.2389, 0.5936, 0.4234], ["O", 0.223, 0.5451, 0.7954], ["O", 0.6458, 0.3568, 0.6146], ["La", 0.1989, 0.1006, 0.5251], ["O", 0.4673, 0.6684, 0.5102], ["La", 0.636, 0.3391, 0.5314], ["O", 0.9818, 0.8909, 0.5543], ["O", 0.0343, 0.3508, 0.5678], ["La", 0.0636, 0.7239, 0.5688], ["O", 0.9951, 0.3927, 0.4729], ["O", 0.784, 0.0556, 0.226], ["O", 0.6542, 0.0135, 0.4325], ["O", 0.0357, 0.8584, 0.7161], ["O", 0.2031, 0.1069, 0.8849], ["O", 0.4382, 0.5314, 0.2199], ["O", 0.2836, 0.5775, 0.6997], ["Si", 0.3732, 0.0231, 0.3487], ["O", 0.9151, 0.7643, 0.2433], ["O", 0.3508, 0.4609, 0.4023], ["Si", 0.2835, 0.2206, 0.8406], ["O", 0.5829, 0.0457, 0.7464], ["Si", 0.5843, 0.3854, 0.6641], ["O", 0.8797, 0.4705, 0.5582], ["Si", 0.9709, 0.6584, 0.2515], ["O", 0.288, 0.7798, 0.8499], ["La", 0.5704, 0.4281, 0.7803], ["O", 0.8761, 0.699, 0.7899], ["O", 0.3857, 0.3838, 0.8608], ["O", 0.5811, 0.296, 0.7116], ["Si", 0.6973, 0.7067, 0.6713], ["Si", 0.9096, 0.8329, 0.7532], ["Si", 0.3534, 0.346, 0.6002], ["O", 0.5242, 0.1262, 0.4773], ["O", 0.794, 0.4304, 0.7814], ["O", 0.7343, 0.9011, 0.3623], ["Si", 0.0646, 0.3261, 0.5106], ["Si", 0.1329, 0.8471, 0.427], ["Si", 0.8259, 0.8386, 0.5733], ["O", 0.9509, 0.9757, 0.7832], ["O", 0.5706, 0.7254, 0.6545], ["O", 0.0302, 0.1739, 0.4945], ["La", 0.1374, 0.3715, 0.6654], ["O", 0.3753, 0.9097, 0.3103], ["Si", 0.6053, 0.1326, 0.4265], ["Si", 0.8924, 0.3519, 0.5896], ["O", 0.5654, 0.5138, 0.4682], ["Si", 0.2669, 0.7528, 0.2909], ["O", 0.1903, 0.2295, 0.6031], ["Si", 0.6199, 0.8625, 0.4049], ["O", 0.262, 0.9372, 0.5469], ["O", 0.7178, 0.7049, 0.5356], ["O", 0.3939, 0.1929, 0.8099], ["O", 0.8145, 0.7623, 0.6261], ["O", 0.7692, 0.7943, 0.7221], ["O", 0.914, 0.5218, 0.2158], ["O", 0.0116, 0.7479, 0.3856], ["O", 0.277, 0.943, 0.3963], ["Si", 0.1871, 0.1424, 0.3077], ["O", 0.4336, 0.5123, 0.7607], ["O", 0.5386, 0.9482, 0.5853], ["Si", 0.0083, 0.144, 0.7799], ["O", 0.4889, 0.5799, 0.3166], ["La", 0.8695, 0.923, 0.2778], ["O", 0.169, 0.7464, 0.4614], ["O", 0.5294, 0.1159, 0.3734], ["Si", 0.6101, 0.6708, 0.4904], ["O", 0.0094, 0.2088, 0.7261], ["O", 0.9169, 0.5808, 0.3066], ["La", 0.3989, 0.9602, 0.7971], ["Si", 0.3538, 0.6022, 0.7557], ["La", 0.9431, 0.0335, 0.418], ["O", 0.1047, 0.0969, 0.2567], ["O", 0.5079, 0.3883, 0.3764], ["O", 0.4543, 0.7694, 0.7625], ["O", 0.03, 0.6242, 0.7363], ["O", 0.0244, 0.5879, 0.8339], ["O", 0.7204, 0.0606, 0.6569], ["O", 0.452, 0.7708, 0.4033], ["Si", 0.1852, 0.6151, 0.842], ["Si", 0.9324, 0.5824, 0.7862], ["O", 0.0652, 0.0581, 0.3497], ["O", 0.7834, 0.9606, 0.5733], ["Si", 0.7036, 0.0396, 0.5983], ["O", 0.2774, 0.8689, 0.7246], ["O", 0.1211, 0.737, 0.6471], ["H", 0.8127, 0.1175, 0.1976], ["H", 0.693, 0.973, 0.2185], ["H", 0.3487, 0.4471, 0.224], ["H", 0.9089, 0.5387, 0.1809], ["H", 0.252, 0.1103, 0.9151], ["H", 0.1846, 0.5444, 0.9212], ["H", 0.8793, 0.1638, 0.8431], ["H", 0.3386, 0.437, 0.8676]]}, "structure_after_r2scan": {"lattice_angstrom": [[10.97, 0.0, 0.0], [-5.485, 9.5, 0.0], [0.0, 0.0, 26.868]], "sites_fractional": [["W", 0.1492, 0.7107, 0.0561], ["S", 0.8164, 0.3769, 0.9972], ["S", 0.8143, 0.3749, 0.1134], ["W", 0.3163, 0.0431, 0.056], ["S", 0.9829, 0.7101, 0.9972], ["S", 0.9827, 0.7117, 0.1139], ["W", 0.1496, 0.2103, 0.056], ["S", 0.8154, 0.8761, 0.9972], ["S", 0.816, 0.8767, 0.1142], ["W", 0.3165, 0.5431, 0.0562], ["S", 0.983, 0.2103, 0.9973], ["S", 0.9822, 0.2095, 0.1142], ["W", 0.482, 0.8757, 0.0555], ["S", 0.1496, 0.544, 0.9985], ["S", 0.1493, 0.5434, 0.1145], ["W", 0.4826, 0.3765, 0.0559], ["S", 0.1499, 0.0437, 0.9979], ["S", 0.1492, 0.0429, 0.1143], ["W", 0.6491, 0.7099, 0.0559], ["S", 0.316, 0.3768, 0.9975], ["S", 0.316, 0.3761, 0.1145], ["W", 0.8158, 0.043, 0.0555], ["S", 0.4822, 0.7088, 0.9973], ["S", 0.4829, 0.7104, 0.1144], ["W", 0.6485, 0.2094, 0.0552], ["S", 0.3154, 0.8764, 0.9973], ["S", 0.3164, 0.8765, 0.1144], ["W", 0.8163, 0.5438, 0.0557], ["S", 0.4818, 0.2099, 0.9971], ["S", 0.4829, 0.2097, 0.1141], ["W", 0.9823, 0.8766, 0.0555], ["S", 0.6492, 0.5432, 0.9975], ["S", 0.6497, 0.5434, 0.1144], ["W", 0.9824, 0.3763, 0.056], ["S", 0.6488, 0.0424, 0.9969], ["S", 0.6485, 0.0428, 0.1136], ["O", 0.9183, 0.1725, 0.8124], ["O", 0.2848, 0.3163, 0.313], ["O", 0.1583, 0.7512, 0.2563], ["O", 0.1843, 0.66, 0.3419], ["O", 0.3574, 0.6811, 0.2684], ["La", 0.4212, 0.8889, 0.5129], ["Si", 0.912, 0.3355, 0.4199], ["O", 0.4307, 0.349, 0.6527], ["O", 0.9262, 0.3502, 0.6501], ["O", 0.7492, 0.2863, 0.4321], ["O", 0.238, 0.4362, 0.5034], ["O", 0.2593, 0.6553, 0.5538], ["O", 0.7671, 0.1853, 0.5713], ["La", 0.7736, 0.2124, 0.7257], ["O", 0.0815, 0.9315, 0.4539], ["Si", 0.4142, 0.4345, 0.3442], ["O", 0.6774, 0.5321, 0.6842], ["Si", 0.0178, 0.6151, 0.3536], ["Si", 0.3301, 0.5618, 0.5448], ["La", 0.4779, 0.8383, 0.6854], ["O", 0.4341, 0.3102, 0.5527], ["O", 0.9796, 0.4877, 0.392], ["O", 0.6828, 0.7936, 0.4497], ["O", 0.6357, 0.7945, 0.251], ["O", 0.1532, 0.4527, 0.8863], ["Si", 0.1292, 0.7564, 0.7097], ["O", 0.1769, 0.1949, 0.7982], ["O", 0.3641, 0.4931, 0.5915], ["Si", 0.4429, 0.3878, 0.43], ["O", 0.3478, 0.2441, 0.4557], ["O", 0.3224, 0.1059, 0.3159], ["Si", 0.4926, 0.6558, 0.2622], ["O", 0.9469, 0.2309, 0.3926], ["La", 0.2406, 0.5862, 0.4248], ["O", 0.224, 0.5103, 0.7967], ["O", 0.6473, 0.3367, 0.6148], ["La", 0.204, 0.0928, 0.5243], ["O", 0.4694, 0.6631, 0.5095], ["La", 0.6461, 0.3357, 0.5318], ["O", 0.9867, 0.8812, 0.5547], ["O", 0.038, 0.341, 0.5682], ["La", 0.0726, 0.7198, 0.5753], ["O", 0.9998, 0.3871, 0.473], ["O", 0.7922, 0.066, 0.2288], ["O", 0.6512, 0.008, 0.433], ["O", 0.0443, 0.843, 0.7182], ["O", 0.1764, 0.0592, 0.8774], ["O", 0.4515, 0.5374, 0.2187], ["O", 0.2898, 0.5516, 0.7019], ["Si", 0.3804, 0.0237, 0.3484], ["O", 0.9188, 0.7628, 0.2462], ["O", 0.3521, 0.4553, 0.4001], ["Si", 0.2799, 0.1794, 0.8381], ["O", 0.587, 0.0218, 0.7496], ["Si", 0.5877, 0.3691, 0.6641], ["O", 0.8873, 0.4637, 0.562], ["Si", 0.9853, 0.6654, 0.2513], ["O", 0.2955, 0.7311, 0.8587], ["La", 0.5673, 0.3923, 0.7832], ["O", 0.8843, 0.6825, 0.7917], ["O", 0.3772, 0.338, 0.8629], ["O", 0.5819, 0.2763, 0.7112], ["Si", 0.7036, 0.6901, 0.6718], ["Si", 0.9154, 0.8151, 0.7547], ["Si", 0.3623, 0.341, 0.5989], ["O", 0.5254, 0.1231, 0.4783], ["O", 0.7963, 0.4104, 0.7828], ["O", 0.7373, 0.8989, 0.3626], ["Si", 0.0685, 0.3193, 0.5108], ["Si", 0.1378, 0.8422, 0.4254], ["Si", 0.8304, 0.828, 0.5738], ["O", 0.9501, 0.9561, 0.7849], ["O", 0.576, 0.7101, 0.6567], ["O", 0.0338, 0.1669, 0.4942], ["La", 0.1401, 0.3485, 0.666], ["O", 0.3885, 0.9099, 0.3117], ["Si", 0.6073, 0.1309, 0.4276], ["Si", 0.8963, 0.3399, 0.5915], ["O", 0.5676, 0.5112, 0.4665], ["Si", 0.2775, 0.7542, 0.2922], ["O", 0.1989, 0.2234, 0.6014], ["Si", 0.6218, 0.8589, 0.4052], ["O", 0.2644, 0.9283, 0.547], ["O", 0.7204, 0.6979, 0.5351], ["O", 0.3987, 0.1523, 0.8138], ["O", 0.8194, 0.7468, 0.6257], ["O", 0.7776, 0.7768, 0.7223], ["O", 0.9527, 0.5499, 0.2079], ["O", 0.0168, 0.7415, 0.3839], ["O", 0.2809, 0.943, 0.3951], ["Si", 0.1946, 0.1415, 0.3066], ["O", 0.4424, 0.4891, 0.7636], ["O", 0.5416, 0.9331, 0.5844], ["Si", 0.0154, 0.1252, 0.7793], ["O", 0.4965, 0.5807, 0.3155], ["La", 0.8736, 0.9253, 0.2792], ["O", 0.1788, 0.7441, 0.4592], ["O", 0.5344, 0.1199, 0.3742], ["Si", 0.6134, 0.6669, 0.4899], ["O", 0.0037, 0.1816, 0.7251], ["O", 0.9282, 0.5743, 0.3041], ["La", 0.4137, 0.9213, 0.8067], ["Si", 0.3582, 0.5741, 0.7579], ["La", 0.9476, 0.0285, 0.4181], ["O", 0.1079, 0.0943, 0.2563], ["O", 0.5144, 0.3881, 0.3752], ["O", 0.457, 0.7417, 0.766], ["O", 0.0281, 0.6015, 0.7355], ["O", 0.0309, 0.5679, 0.833], ["O", 0.7164, 0.045, 0.6581], ["O", 0.4546, 0.7628, 0.4036], ["Si", 0.1815, 0.5738, 0.844], ["Si", 0.9354, 0.563, 0.7865], ["O", 0.0745, 0.0607, 0.3495], ["O", 0.7905, 0.9518, 0.5756], ["Si", 0.7051, 0.0269, 0.5992], ["O", 0.28, 0.8428, 0.7362], ["O", 0.1527, 0.7374, 0.6518], ["H", 0.8308, 0.1202, 0.1989], ["H", 0.703, 0.9821, 0.2207], ["H", 0.3709, 0.4464, 0.2251], ["H", 0.8578, 0.4971, 0.1954], ["H", 0.2066, 0.0616, 0.9111], ["H", 0.1498, 0.4802, 0.9202], ["H", 0.9471, 0.2117, 0.8451], ["H", 0.329, 0.3912, 0.8671]]}, "definitions": "The barrier for holes is the channel's valence edge less the insulator's, and that for electrons is the insulator's conduction edge less the channel's. By our own rule, the glass's valence edge passes over one filled level for every 20 anions, which in oxides usually puts it 0.2 to 0.7 eV under the highest, and with nitrogen can put it further. Its conduction edge passes over up to as many empty levels that are spread over fewer than ten atoms.", "run_times": ["r²SCAN and HSE06 on the channel in our DFT code, 2 runs (3 to 12 atoms): 22 to 28 s each on 16 vCPUs (AMD EPYC, Intel Xeon).", "melt, quench and vibrations of the glass with PET-MAD, 6 runs (114 atoms): 1,766 to 1,977 s each on 4 vCPUs (AMD EPYC).", "r²SCAN relaxation of the glass in our DFT code, 6 runs (114 atoms): 134 to 541 s each on 16 vCPUs (AMD EPYC, Intel Xeon).", "levels of the glass in our DFT code, once with HSE06 and twice with dielectric-dependent PBE0, 6 runs (114 atoms): 305 to 503 s each on 16 vCPUs (AMD EPYC, Intel Xeon).", "melt and quench of the film with PET-MAD, 16 runs (126 atoms): 1,915 to 2,377 s each on 4 vCPUs (AMD EPYC).", "relaxation of the sheet on the film with PET-MAD and D3, 16 runs (162 atoms): 507 to 675 s each on 4 vCPUs (AMD EPYC).", "r²SCAN+rVV10 relaxation of the stack in our DFT code, 16 runs (162 atoms): 67 to 186 s each on 16 vCPUs (AMD EPYC, Intel Xeon)."]}